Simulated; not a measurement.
{"formula": "LiYPd2P2", "space_group": "P-3m1", "property": "plasma frequency and Fermi velocity", "method": {"name": "r²SCAN", "program": "The DFT code and BoltzTraP2 26.3.1", "known_error": "In our tests on 28 metals, its plasma frequencies missed the measured ones by 13% in the median and were mostly too high, most of all in the magnets Fe and FeSn, at 1.7 and 2.6 times the measured."}, "notes": ["BoltzTraP2 interpolated the bands from 244 irreducible k-points. The sums over the Fermi surface are at 300 K, without spin–orbit coupling. The plasma frequency is Drude's, unscreened. All electrons are taken to have one mean free path λ, which isn't calculated. Correlations that make electrons heavier are left out."], "structure": {"cell": {"a": 4.117, "c": 6.512}, "sites": [["Li", "1a", 0, 0, 0], ["Y", "1b", 0, 0, 0.5], ["Pd", "2d", "1/3", "2/3", 0.1754], ["P", "2d", "1/3", "2/3", 0.7681]], "relaxed_in": "r²SCAN", "starting_structure": "a calculated one, made by putting other elements into a structure from the Materials Project or the Crystallography Open Database and relaxing it with the learned potential PET-OMat"}, "values": {"plasma_frequency_eV": 5.37, "rms_fermi_velocity_1e5_m_per_s": 6.72, "resistivity_times_mean_free_path_1e-16_ohm_m2": 11.8, "lowest_plasma_frequency_eV": 4.99, "highest_plasma_frequency_eV": 5.55, "resistivity_times_mean_free_path_along_best_axis_1e-16_ohm_m2": 10.7, "resistivity_times_mean_free_path_along_worst_axis_1e-16_ohm_m2": 14.9}, "ground_state": {"method": "r²SCAN", "program": "dft", "energy_above_hull_meV_per_atom": 33, "magnetic_order": "none"}, "notes_on_the_results": {"notes": ["The plasma frequency is 5.55 eV in the ab plane and 4.99 along c, with a root mean square of 5.37. On their own k-mesh, these sums have 0.39 states per eV and atom at the Fermi level.", "The resistivity times λ is 10.7 × 10⁻¹⁶ Ω m² in the ab plane and 14.9 along c, with a harmonic mean of 11.8."]}, "run_times": {"this_property": ["r²SCAN single point with band energies, 3 runs (6 atoms, 576 k-points): from 13 s (bands at 94 k-points) to 19 s (bands at 320 k-points) on 4 vCPUs (Intel Xeon), summing to 46 s.", "BoltzTraP2, band interpolation and Boltzmann transport, 2 runs (6 atoms, 5 bands): 12 s (94 irreducible k-points) and 19 s (244 irreducible k-points) on 4 vCPUs (Intel Xeon).", "Together these used 5.1 vCPU-minutes."]}}